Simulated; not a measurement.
{"formula": "K2Cd(SeO3)2", "space_group": "R-3m", "property": "relaxed structure and formation energy", "method": {"name": "r²SCAN", "program": "dft", "known_error": "On oxides and halides in our tests, it missed measured formation enthalpies by 0.07 eV per atom and volumes by 1% on average. Its competing phases and elements may have used any of our builds. Put on one zero, their energies agreed within 0.13 meV per atom in nine of ten, but about one magnetic run in fifty ended in another state."}, "notes": ["A learned potential took the relaxation's first steps, and DFT finished it. No distortion of lower symmetry was looked for, except any that an order of spins or orbitals brings, so the crystal may be unstable against one.", "The hull is built from a list of measured and predicted phases of these elements, in the same method. Most of those were relaxed by a learned potential and then loosely by DFT, which in a few left the potential's cell as it was.", "The formation energy is relative to bcc K, hcp Cd, trigonal Se and O₂ molecules.", "Our list of phases has no other structure of this formula, so none was compared.", "The gap in r²SCAN is typically 20 to 30% too narrow, by our tests."], "structure": {"cell": {"a": 5.699, "c": 18.914}, "sites": [["K", "6c", 0, 0, 0.196], ["Cd", "3a", 0, 0, 0], ["Se", "6c", 0, 0, 0.3762], ["O", "18h", 0.1561, 0.8439, 0.5861]], "relaxed_in": "r²SCAN", "before_relaxation": {"source": "a measured one from the Crystallography Open Database", "space_group": "R-3m", "cell": {"a": 5.698, "c": 18.949}, "sites": [["K", "6c", 0, 0, 0.1961], ["Cd", "3a", 0, 0, 0], ["Se", "6c", 0, 0, 0.376], ["O", "18h", 0.1552, 0.8448, 0.5867]]}}, "values": {"formation_energy_eV_per_atom": -1.413, "energy_above_hull_meV_per_atom": 0, "cohesive_energy_eV_per_atom": 3.67, "band_gap_eV": 4.48, "gap_is_direct": false, "least_direct_gap_eV": 4.71, "density_g_per_cm3": 4.16, "volume_Å3_per_atom": 16.12, "magnetic_order": "none", "dimensions_of_bonding": 3, "is_polar": false, "nearest_neighbours_Å": {"Se–O": 1.7, "Cd–O": 2.32, "K–O": 2.8}, "neighbours": {"K": "9 O (3 at 2.80 and 6 at 3.05 Å) and 1 Se at 3.41 Å [3 more Se at 3.74 Å]", "Cd": "6 O at 2.32 Å [CdO₆ octahedron, angles 82 to 98°]", "Se": "3 O at 1.70 Å and 1 K at 3.41 Å", "O": "1 Se at 1.70 Å, 1 Cd at 2.32 Å (Se–O–Cd 114°) and 3 K (1 at 2.80 and 2 at 3.05 Å)"}, "shortest_distances_of_other_pairs_Å": {"K–K": 3.47, "K–Cd": 3.71}, "lowest_mixture_of_other_formulas": [{"formula": "K2SeO3", "space_group": "P-3", "share_of_atoms": 0.545, "formation_energy_eV_per_atom": -1.605, "structure_is_by_analogy": true}, {"formula": "CdSeO3", "space_group": "Pnma", "share_of_atoms": 0.455, "formation_energy_eV_per_atom": -1.119, "structure_is_from": "the Materials Project"}], "energy_above_that_mixture_meV_per_atom": -28}, "measured": ["Measured at 298 K: a = 5.698 Å and c = 18.949 Å (Lü et al., Journal of Solid State Chemistry, 2017; COD 1560327). The relaxed volume is 0.1% smaller. In the measured cell, the relaxed fractional coordinates put every atom within 0.02 Å of its measured place.", "Measured: band gap 4.77 eV (powder, UV-vis diffuse reflectance).", "Measured: volume 16.14 Å³/atom (298 K, diffraction)."], "notes_on_the_results": {"notes": ["Through its 6 O, Cd shares corners with 6 Se. Through its 3 O, Se shares corners with 3 Cd. That count leaves out K.", "The relaxed crystal is itself among the listed phases, and the Materials Project or the COD lists a sample in its space group.", "No moments survive from a start with parallel spins.", "The band gap is indirect, from a point near k = (0.34, 0.31, 0.26) to Γ. The least direct gap lies at a point near k = (0.33, 0.29, 0.27). Here k is in the reciprocal axes of the conventional cell."]}, "run_times": {"relaxation_and_ground_state": ["r²SCAN single point, 2 runs (11 atoms): 7 s (245 k-points) and 9 s (4×4×4 k-mesh, spin-polarised) on 4 vCPUs (AMD EPYC).", "r²SCAN relaxation (11 atoms, 4×4×4 k-mesh, 6 steps): 11 s on 4 vCPUs (AMD EPYC).", "r²SCAN single point with band energies, 3 runs (11 atoms, 4×4×4 k-mesh): from 7 s (bands at 25 k-points) to 11 s (bands at 51 k-points) on 4 vCPUs (AMD EPYC), summing to 27 s.", "Together these used 3.6 vCPU-minutes."]}}